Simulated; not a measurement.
{"formula": "Zr4Ru2Rh", "space_group": "R-3m", "property": "optical response and colour of a metal", "method": {"name": "r²SCAN", "program": "dft", "known_error": "In our tests on 21 metals, its reflectance near 633 nm missed the measured one by 4 percentage points in the median, but by 19 to 28 in copper, TiN and AuAl₂, and in an earlier test by 38 in VN."}, "notes": ["The spectrum is that of independent particles, without local fields or spin–orbit coupling. The free electrons' damping isn't calculated, but taken as 0.1 eV. The transitions between bands are smeared by 0.1 eV, and their lifetimes, which would smooth peaks and dips, are left out.", "A reflectance is a flat surface's at normal incidence, and the colour is that of its mirror reflection in daylight. They and ε are means over polarisations. The film is free-standing and has that mean ε, and the sunlight is AM1.5G. The sphere is far smaller than the wavelength, and a value for a range is a mean over photon energy. The dip is the lowest clear local minimum from 390 to 750 nm, and its place is only rough.", "The lowest plasmon is taken as the first energy at which ε₁ rises through zero with an ε₂ under 2, or under 5 if that zero is sharp. The strongest peak of energy loss can lie far higher. Over 8 eV ε₁ often grazes zero, so the plasmon can be many eV wide, and another zero could have counted. Its energy hasn't been tested against measurement."], "structure": {"cell": {"a": 4.57, "c": 22.389}, "sites": [["Zr", "6c", 0, 0, 0.1284], ["Zr", "6c", 0, 0, 0.3787], ["Ru", "6c", 0, 0, 0.2517], ["Rh", "3a", 0, 0, 0]], "relaxed_in": "r²SCAN", "starting_structure": "a calculated one from the Alexandria database"}, "values": {"unscreened_plasma_energy_of_free_electrons_eV": 4.42, "polarisation_of_plasmon_and_onset": "none, as they are those of the mean ε", "lowest_plasmon_eV": 12.15, "interband_onset_eV": null, "reflectance_percent": {"450 nm": 49, "550 nm": 46, "633 nm": 53, "650 nm": 54}, "permittivity_at_633_nm": {"ε1": 0.88, "ε2": 20}, "dip_in_reflectance": {"wavelength_nm": 530, "reflectance_percent": 46}, "interband_ε2": {"0.5 eV": 27, "0.75 eV": 16, "1 eV": 20, "1.25 eV": 27, "1.5 eV": 27, "2 eV": 19, "3 eV": 17, "5 eV": 15}, "colour_CIELAB": {"L*": 75, "a*": 5, "b*": 0, "C*": 5}, "sunlight_absorbed_by_an_opaque_piece_percent": 44, "daylight_through_a_10_nm_film_percent": 26, "width_of_hyperbolic_range_eV": 0.0, "absorption_of_a_small_sphere_in_water_um2_per_um3": {"400 to 700 nm": 13, "700 to 1350 nm": 5.2}, "mean_interband_ε2_from_800_to_2500_nm": 22}, "ground_state": {"method": "r²SCAN", "program": "dft", "energy_above_hull_meV_per_atom": 79, "magnetic_order": "none"}, "notes_on_the_results": {"notes": ["The free electrons' plasma energy is 4.42 eV (4.4 across c and 4.5 along c). The mean ε₁ first rises through zero at 0.97 eV, but with an ε₂ of 22 that is too damped to count as a plasmon. The lowest zero that is sharp, or has little loss, is the plasmon at 12.15 eV.", "Up to 8 eV, the mean ε₂ of the transitions between bands has a local peak of 27 at 1.4 eV. It is already over 1 at 0.3 eV, the lowest energy that is looked at, so no onset is given. A clear window, in which it stays under 1 just above the plasmon, is looked for only where the plasmon lies under 5 eV.", "The absorption of a small sphere of it in water has no strong, clear peak between 0.5 and 5 eV, but rises to 34 μm² per μm³ by 5 eV. The sphere's plasmon needs ε₁ near −3.5 and a small ε₂.", "From 1.74 eV to 2.04 eV, ε₁ is negative for one polarisation and positive for another. But to count as hyperbolic it has to be larger in size than ε₂ in both, and no such range is 0.05 eV wide. Within that stretch it comes nearest at 1.80 eV, where ε is 1.5 + 23i across c and −0.57 + 23i along c."]}, "run_times": {"this_property": ["r²SCAN single point with independent-particle optics (7 atoms, 500 k-points, 124 bands, k·p interpolation between the k-points): 88 s on 4 vCPUs (Intel Xeon)."]}}